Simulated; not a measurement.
{"formula": "Mg2Ge", "space_group": "Fm-3m", "property": "the band gap in LAK, TASK, mTASK or HLE17, semilocal stand-ins for a hybrid", "method": {"name": "a meta-GGA made for gaps, starting from the crystal as relaxed in r²SCAN", "program": "VASP 6.6.1", "settings": {"functional": "mTASK"}, "run_in": "mTASK", "in_general": "Each meta-GGA is self-consistent on the ground state's structure and magnetic order, without spin–orbit coupling. In our tests against measured gaps, mean errors for s–p semiconductors and wide-gap insulators were: TASK +0.1 and −0.5 eV, mTASK +0.4 and +0.5, LAK −0.2 and −2.4, HLE17 −0.3 and −1.7, and r²SCAN −0.6 and −2.5. All were low for oxides with empty d shells, and TASK averaged −0.7 in oxides and fluorides. VASP gives the levels, and our own scripts find the band edges. Any check in GPAW calls Libxc through a wrapper of our own for LAK and HLE17, and makes some of its PAW files afresh."}, "values": {"band_gap_in_mTASK_in_eV": 0.89, "excess_of_the_least_direct_gap_over_the_band_gap_in_mTASK_in_eV": 1.98}, "structure": {"cell": {"a": 6.367}, "sites": [["Mg", "8c", 0.25, 0.25, 0.25], ["Ge", "4a", 0, 0, 0]], "relaxed_in": "r²SCAN", "starting_structure": "a measured one from the Crystallography Open Database"}, "notes_on_the_results": {"notes": ["Band gap in mTASK, by VASP, on the structure that r²SCAN gave: 0.89 eV, indirect, from Γ to X. The least direct gap is 2.87 eV, at Γ.", "Band gap in r²SCAN itself, by our DFT code in the ground state: 0.44 eV, indirect, from Γ to X."]}, "run_times": {"this_calculation": ["VASP, mTASK ground state and band-edge search (3 atoms, 7×7×7 k-mesh): 51 s on 16 vCPUs (AMD EPYC)."]}}